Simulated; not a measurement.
{"formula": "Eu2Pt3Si5", "space_group": "Ibam", "property": "magnetic ground state among collinear orders", "method": {"name": "r²SCAN", "program": "dft", "known_error": "On compounds whose moments are Eu's in our tests, it told rightly whether a magnet has a net moment or is an antiferromagnet in 40 of 65, gave a net moment to 25 of the 51 antiferromagnets, and gave moments to all 6 that have no magnetic order. Its competing phases and elements may have used one too. Put on one zero, their energies agreed within 0.13 meV per atom in nine of ten, but about one magnetic run in fifty ended in another state."}, "notes": ["The moments are spins alone, and a site's is that within a sphere whose radius is about 0.4 of its atom's shortest bond.", "The values with spin–orbit coupling rest on a further run, with no atom moved and the spins started along c. All the others leave it out.", "r²SCAN puts Eu's filled 4f levels too high, which narrows the gap of a compound of divalent Eu or closes it, and its volume can be 5% too small. It also binds trivalent Eu too weakly, by about 0.6 eV for each Eu atom beyond its usual error, in our test against measurement.", "r²SCAN can choose the wrong magnetic order in a metal."], "caution": "Some of these results are doubtful; see the notes after them.", "values": {"magnetic_order": "antiferromagnetic", "kind_of_order_is_decided_in_this_method": true, "net_moment_μB_per_formula_unit": 0.0, "site_moments_μB": {"Eu": [6.67, -6.67]}, "with_spin_orbit": {"sizes_of_spin_moments_μB": {"Eu": 6.62}}, "without_it_on_the_same_k_points": {"sizes_of_spin_moments_μB": {"Eu": 6.67}}, "list_of_orders": [{"order": "the ground state's order (spins opposed in all of the Eu–Eu pairs at 4.13 Å, none at 4.26 Å and all at 5.55 Å)", "energy_meV_per_magnetic_atom": -19.4}, {"order": "spins opposed in all of the Eu–Eu pairs at 4.13 Å, all at 4.26 Å and 2/3 at 5.55 Å", "energy_meV_per_magnetic_atom": -17.2}, {"order": "spins opposed in all of the Eu–Eu pairs at 4.13 Å, all at 4.26 Å and 1/3 at 5.55 Å", "energy_meV_per_magnetic_atom": -16.7}, {"order": "spins opposed in all of the Eu–Eu pairs at 4.13 Å, none at 4.26 Å and none at 5.55 Å", "energy_meV_per_magnetic_atom": -16.3}, {"order": "parallel spins", "energy_meV_per_magnetic_atom": 0}]}, "structure": {"cell": {"a": 10.029, "b": 11.63, "c": 6.029}, "sites": [["Eu", "8j", 0.2326, 0.3706, 0], ["Pt", "4a", 0, 0, 0.25], ["Pt", "8j", 0.1122, 0.6359, 0], ["Si", "4b", 0.5, 0, 0.25], ["Si", "8g", 0, 0.2298, 0.25], ["Si", "8j", 0.149, 0.1114, 0]], "relaxed_in": "r²SCAN", "starting_structure": "a measured one from the Crystallography Open Database"}, "ground_state": {"method": "r²SCAN", "program": "dft", "energy_above_hull_meV_per_atom": 0}, "notes_on_the_results": {"notes": ["By their coarse meshes of k-points, the list's energies can be several meV off.", "Spins are opposed in all of the Eu–Eu pairs at 4.13 Å and in none at 4.26 Å. The spins form (110) layers 1.6 to 2.1 Å apart, two up and two down.", "This is the lowest state found from ten collinear starts. The list's distances and energies, per Eu, are from rougher runs with fewer k-points, on the structure relaxed from parallel spins. With the full k-points, and relaxed only where that promised a gain, this state lies 17.3 meV per Eu below parallel spins. Relaxing this order promised next to no gain, so its structure is the one to which the parallel start relaxed. The list leaves out further states, from −13.6 up.", "Spin–orbit coupling takes the ground state's density of states at the Fermi level from 0.42 to 0.56 per eV per atom."]}}